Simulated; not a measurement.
{"formula": "Li6CoBr6Cl2", "space_group": "R-3m", "property": "relaxed structure and formation energy", "method": {"name": "r²SCAN+U (U = 2.3 eV on Co)", "program": "dft", "known_error": "On oxides and halides with a U in our tests, it missed measured formation enthalpies by 0.03 eV per atom and volumes by 1% on average. Its competing phases and elements may have used any of our builds. Put on one zero, their energies agreed within 0.13 meV per atom in nine of ten, but about one magnetic run in fifty ended in another state."}, "notes": ["A learned potential took the relaxation's first steps, and DFT finished it. No distortion of lower symmetry was looked for, except any that an order of spins or orbitals brings, so the crystal may be unstable against one.", "The hull is built from a list of measured and predicted phases of these elements, in the same method. Most of those were relaxed by a learned potential and then loosely by DFT, which in a few left the potential's cell as it was.", "The energies of the metals with a U, and of O₂, F₂ and Cl₂, each have a shift that is fitted to measured formation enthalpies.", "A label such as Li1 counts that element's sites, in the structure's order.", "The formation energy is relative to bcc Li, Co's fitted energy, solid Br₂ and Cl₂'s fitted energy.", "Our list of phases has no other structure of this formula, so none was compared.", "Its gap is called direct or indirect in the zone of the magnetic cell, which is twice as large as the crystal's primitive cell and folds its bands.", "In our tests on five chlorides and bromides, the gap in r²SCAN with a U was up to 1.5 eV too narrow.", "r²SCAN+U can choose the wrong magnetic order, or give one to a crystal that really has none.", "With a U, an order of the d orbitals can distort a crystal far more than it really does."], "caution": "Some of these results are doubtful; see the notes after them.", "structure": {"cell": {"a": 7.609, "c": 18.573}, "sites": [["Li", "9d", 0.5, 0, 0.5], ["Li", "9e", 0.5, 0, 0], ["Co", "3a", 0, 0, 0], ["Br", "18h", 0.1621, 0.8379, 0.0806], ["Cl", "6c", 0, 0, 0.2496]], "relaxed_in": "r²SCAN+U (U = 2.3 eV on Co)", "before_relaxation": {"source": "a calculated one, made by putting other elements into a structure from the Materials Project or the Crystallography Open Database and relaxing it with the learned potential PET-OMat", "space_group": "Fm-3m", "cell": {"a": 10.802}, "sites": [["Li", "24d", 0, 0.25, 0.25], ["Co", "4a", 0, 0, 0], ["Br", "24e", 0.2409, 0, 0], ["Cl", "8c", 0.25, 0.25, 0.25]]}}, "values": {"formation_energy_eV_per_atom": -1.604, "energy_above_hull_meV_per_atom": 15, "band_gap_eV": 2.84, "gap_is_direct": true, "least_direct_gap_eV": 2.84, "density_g_per_cm3": 3.48, "volume_Å3_per_atom": 20.7, "magnetic_order": "antiferromagnetic", "kind_of_order_is_decided_in_this_method": true, "net_moment_μB_per_formula_unit": 0.0, "dimensions_of_bonding": 3, "is_polar": false, "nearest_neighbours_Å": {"Co–Br": 2.61, "Li–Br": 2.68, "Li–Cl": 2.68}, "neighbours": {"Li1": "2 Cl at 2.68 Å and 4 Br at 2.69 Å [LiCl₂Br₄ octahedron, angles 87 to 93°]", "Li2": "4 Br at 2.68 Å and 2 Cl at 2.69 Å [LiBr₄Cl₂ octahedron, angles 87 to 93°]", "Co": "6 Br at 2.61 Å [CoBr₆ octahedron]", "Br": "1 Co at 2.61 Å and 4 Li (2 at 2.68 and 2 at 2.69 Å)", "Cl": "6 Li (3 at 2.68 and 3 at 2.69 Å)"}, "shortest_distances_of_other_pairs_Å": {"Li–Li": 3.8, "Li–Co": 3.8}, "lowest_mixture_of_other_formulas": [{"formula": "LiBr", "space_group": "P6_3mc", "share_of_atoms": 0.533, "formation_energy_eV_per_atom": -1.743, "structure_is_from": "the Materials Project"}, {"formula": "LiCl", "space_group": "Fm-3m", "share_of_atoms": 0.267, "formation_energy_eV_per_atom": -2.059, "structure_is_from": "the Materials Project"}, {"formula": "CoBr2", "space_group": "P-3m1", "share_of_atoms": 0.2, "formation_energy_eV_per_atom": -0.703, "structure_is_from": "the Materials Project"}], "energy_above_that_mixture_meV_per_atom": 15}, "notes_on_the_results": {"notes": ["The crystal's structure is within 0.1 Å of space group Fm-3m.", "The crystal's relaxation began in space group Fm-3m with 15 atoms in the primitive cell, and didn't keep that symmetry.", "Through its 4 Br and 2 Cl, each Li shares edges with 8 Li and 2 Co, and corners with 6 Li (Li–Br/Cl–Li 177 to 180°). Through its 6 Br, Co shares edges with 12 Li.", "The LiBr in the mixture lies 7 meV per atom below its usual form, which is in space group Fm-3m (COD 9008664).", "Occupations of the d shells' natural orbitals, out of 1 for each spin, with U = 2.3 eV on Co: Co, majority 1.00 × 5 and minority 1.00 × 2, 0.15 × 2, 0.03.", "The electrons with a U may settle in several states, and this is the lowest that a search found in this cell. The orbitals with a U have less symmetry than the starting structure, and the atoms were free to follow."]}, "run_times": {"relaxation_and_ground_state": ["The learned potential PET-OMat, first guess at the structure, which DFT may not use (15 atoms): 7 s on 4 vCPUs (AMD EPYC).", "r²SCAN+U single point, 8 runs (15 atoms, 3×3×3 k-mesh, spin-polarised): 18 to 65 s each on 4 vCPUs (Intel Xeon), summing to 5.8 min.", "r²SCAN+U search for the lowest filling of the orbitals, 5 runs (spin-polarised, light settings): from 33 s (30 atoms, 4 k-points) to 8.8 min (15 atoms, 2×2×2 k-mesh) on 4 vCPUs (Intel Xeon), summing to 15 min.", "r²SCAN+U single point, 14 runs: from 7 s (15 atoms, 3×3×3 k-mesh, light settings) to 31 s (30 atoms, 8 k-points, spin-polarised, light settings) on 4 vCPUs (Intel Xeon), summing to 5.2 min.", "r²SCAN+U single point, 2 runs (30 atoms, 16 k-points, spin-polarised, light settings): 8 to 15 s each on 16 vCPUs (Intel Xeon).", "r²SCAN+U relaxation (15 atoms, 3×3×3 k-mesh, spin-polarised, 5 steps): 30 s on 4 vCPUs (Intel Xeon).", "r²SCAN+U relaxation, 6 runs (spin-polarised): from 7 s (15 atoms, 3×3×3 k-mesh, 4 steps) to 21 s (15 atoms, 3×3×3 k-mesh, 6 steps) on 16 vCPUs, summing to 82 s.", "r²SCAN+U relaxation (15 atoms, 4×4×4 k-mesh, spin-polarised, 9 steps): 70 s on 16 vCPUs (AMD EPYC).", "r²SCAN+U single point with band energies, 2 runs (30 atoms, 64 k-points, spin-polarised): 12 s (bands at 5 k-points) and 25 s (bands at 53 k-points) on 16 vCPUs (AMD EPYC).", "Together these used 2.7 vCPU-hours."]}}